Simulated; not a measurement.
{"formula": "Y5ZnSi2", "space_group": "I4/mcm", "property": "orbital make-up of the electronic states", "method": {"name": "r²SCAN, with Löwdin's projections of the states", "program": "our DFT code", "known_error": "In our tests on 61 crystals, our DFT code and VASP agreed within 0.05 eV on a centre and 1 point on a share nine times in ten, but another choice of orbitals often changes a share by 10 to 60% of itself, and typically moves a centre by 0.1 eV, or by 0.3 for an early metal's d and 0.7 for a metal's p."}, "notes": ["Our DFT code projects the states on free atoms' orbitals, made orthogonal by Löwdin's method, and our own script averages over energy, so counts and shares are approximate.", "A shell's centre is the mean energy of the middle 80% of its filled states, over all its element's atoms, and its marks are the means around their 10% and 90% points. Its count includes its share of the bonds, so a formally empty shell has one too.", "In our tests against measurement (in arXiv:1505.05245 and arXiv:2007.11150), r²SCAN put the d states of Zn and Cd 1.6 to 3.2 eV too high.", "Energies are from the Fermi level, and states are counted down to −17 eV. A shell may have gaps between its marks, so its centre is a mean and needn't be a level. Weight in a distant band can pull a mark far out, and the centre too.", "Densities of states are of both spins, and are converged to about 5%, except beside narrow peaks and in dips. Those at the Fermi level are averaged over about 0.1 eV, so beside a steep edge they take in its tail.", "The rest of the states lies in shells that aren't named, such as most elements' outer s, or in no orbital, as between the atoms. Most metals' empty p shells aren't projected on, so their neighbours' counts and shares take in part of that weight.", "The d shell of Y is wide enough to take in part of the neighbours' states, so its weight in the filled states and at the Fermi level can be too high."], "structure": {"cell": {"a": 7.519, "c": 14.173}, "sites": [["Y", "4c", 0, 0, 0], ["Y", "16l", 0.1731, 0.6731, 0.1422], ["Zn", "4a", 0, 0, 0.25], ["Si", "8h", 0.3782, 0.8782, 0]], "relaxed_in": "r²SCAN", "starting_structure": "a guess, made by putting other elements into a known structure and scaling its cell"}, "values": {"filled_shells": {"Y 4d": {"electrons_per_atom": 2.1, "centre_eV": -1.58, "lower_mark_eV": -5.0, "upper_mark_eV": -0.2}, "Zn 3d": {"electrons_per_atom": 9.9, "centre_eV": -6.81, "lower_mark_eV": -6.9, "upper_mark_eV": -6.8}, "Si 3p": {"electrons_per_atom": 3.1, "centre_eV": -2.51, "lower_mark_eV": -4.5, "upper_mark_eV": -1.0}}, "states_at_the_fermi_level_per_eV_per_atom": 0.7, "mean_states_per_eV_per_atom_in_ranges_from_the_fermi_level": {"−1.5 to 0 eV": 0.72, "−0.3 to 0 eV": 0.71, "0 to 0.3 eV": 0.84, "0 to 1.5 eV": 0.89}, "shares_at_the_fermi_level_percent": {"Y 4d": 80, "Si 3p": 7, "the rest": 13}, "states_at_the_fermi_level_per_eV_per_atom_of_its_element": {"Y 4d": 0.9, "Zn 3d": 0.01, "Si 3p": 0.19}}, "ground_state": {"method": "r²SCAN", "program": "our DFT code", "energy_above_hull_meV_per_atom": 44, "magnetic_order": "none"}, "notes_on_the_results": {"notes": ["Within 1.5 eV of the Fermi level the density of states, per eV and atom and averaged over about 0.1 eV, is highest (1.42) at +0.45 eV. It stays above half of that from +0.03 to +0.97 eV. Within 1.5 eV of the Fermi level it is lowest (0.31) at the upper end of that range."]}, "run_times": {"this_property": ["Our DFT code, r²SCAN single point with density of states (16 atoms, 6×6×6 k-mesh, 10×10×10 k-mesh for the density of states): 31 s on 16 vCPUs (AMD EPYC)."]}}